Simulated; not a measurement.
{"formula": "Ag3MnBr8", "space_group": "C2/m", "property": "electric field gradients and quadrupole couplings", "method": {"name": "r²SCAN+U+rVV10 (U = 1.7 eV on Mn)", "program": "dft", "known_error": "In our tests on 74 crystals, none a known magnet or with a U, 83 quadrupole couplings lay typically 10% from the measured ones, but small ones can be far off, and in four salts with nearly degenerate d orbitals Fe's Mössbauer splittings were mostly 1.6 to 3 times too large."}, "notes": ["The gradients are for atoms at rest. Vzz is the tensor's principal value of largest size. A coupling is the size of eQVzz/h, for the isotope's tabulated quadrupole moment Q (Stone, IAEA, INDC(NDS)-0833, 2021). A site's number counts its element's sites in the structure's order.", "The gradients are those of the magnetic state, whose order, uneven filling of the orbitals or slight distortion can give a site a gradient or an asymmetry that the structure's symmetry forbids. Where it makes a site's atoms differ, the largest is given. An NQR line leaves out the hyperfine field of that order, which would split it.", "The remaining notes are on the crystal's structure and ground state.", "r²SCAN+U+rVV10 can choose the wrong magnetic order, or give one to a crystal that really has none."], "caution": "Some of these results are doubtful; see the notes after them.", "structure": {"cell": {"a": 13.799, "b": 7.502, "c": 7.145, "beta": 118.55}, "sites": [["Ag", "2a", 0, 0, 0], ["Ag", "4f", 0.25, 0.25, 0.5], ["Mn", "2b", 0, 0.5, 0], ["Br", "4i", 0.2587, 0, 0.2555], ["Br", "4i", 0.2671, 0, 0.7776], ["Br", "8j", 0.0055, 0.2451, 0.7511]], "relaxed_in": "r²SCAN+U+rVV10 (U = 1.7 eV on Mn)", "starting_structure": "a calculated one from the Alexandria database"}, "values": {"sites": {"Ag1": {"Vzz_1e21_V_per_m2": -4.38, "asymmetry": 0.03}, "Ag2": {"Vzz_1e21_V_per_m2": -3.34, "asymmetry": 0.25}, "Mn": {"Vzz_1e21_V_per_m2": 3.53, "asymmetry": 0.22, "isotope": "55Mn", "quadrupole_coupling_size_MHz": 28.1, "highest_NQR_line_MHz": 8.36}, "Br1": {"Vzz_1e21_V_per_m2": -28.2, "asymmetry": 0.13, "Vzz_axis": "at 90° to its shortest bond (to Ag)", "isotope": "79Br", "quadrupole_coupling_size_MHz": 211, "highest_NQR_line_MHz": 106}, "Br2": {"Vzz_1e21_V_per_m2": -17.2, "asymmetry": 0.37, "Vzz_axis": "at 86° to its shortest bond (to Ag)", "isotope": "79Br", "quadrupole_coupling_size_MHz": 128, "highest_NQR_line_MHz": 65.6}, "Br3": {"Vzz_1e21_V_per_m2": 26.2, "asymmetry": 0.64, "Vzz_axis": "towards a neighbouring Ag", "isotope": "79Br", "quadrupole_coupling_size_MHz": 195, "highest_NQR_line_MHz": 104}}}, "ground_state": {"method": "r²SCAN+U+rVV10", "program": "dft", "energy_above_hull_meV_per_atom": 18, "magnetic_order": "antiferromagnetic"}, "notes_on_the_results": {"notes": ["By Löwdin's projections, Br1's p orbital along the axis of Vzz holds 1.95 electrons, and the two across it 1.71 each on average; Br2's p orbital along the axis of Vzz holds 1.90 electrons, and the two across it 1.75 each on average; Br3's p orbital along the axis of Vzz holds 1.67 electrons, and the two across it 1.89 each on average. These counts move charge from anions to cations, so they compare only between sites with like neighbours, and to about 0.03 electron. In our tests such counts followed large changes of a gradient, but not always those of about 10%.", "At Ag1, Ag2 and Mn, a coarser mesh of k-points may change the gradient by up to a quarter, or by 0.04 × 10²¹ V/m² where it is small.", "The remaining notes are on the crystal's structure and ground state.", "The crystal's relaxation moved far from the starting structure.", "The electrons with a U may settle in several states, and this is the lowest that a search found in this cell.", "The crystal comes out as a metal with its U, which suits insulators: a U favours moments, and an order of charges or orbitals that would open a gap can be missed."]}, "run_times": {"this_property": ["r²SCAN+U+rVV10 single point with electric field gradients, 2 runs (24 atoms, spin-polarised): 53 s (144 k-points) and 1.8 min (324 k-points) on 16 vCPUs (AMD EPYC).", "r²SCAN+U+rVV10 single point (24 atoms, 144 k-points, spin-polarised): 96 s on 16 vCPUs (AMD EPYC).", "Together these used 68 vCPU-minutes."]}}